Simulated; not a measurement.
{"formula": "Sc2TiTe4", "space_group": "C2/m", "property": "altermagnetism and spin splitting", "method": {"name": "r²SCAN+rVV10", "program": "dft", "known_error": "Its classing of a given order agreed with a second analysis for all 137 antiferromagnets in our tests, so it is as sure as the calculated order and structure."}, "notes": ["The values leave out spin–orbit coupling.", "The remaining notes are on the crystal's structure and ground state.", "r²SCAN+rVV10 can choose the wrong magnetic order, or give one to a crystal that really has none."], "caution": "The crystal's structure or ground state is in some doubt; see the notes after the results.", "values": {"is_altermagnet": false, "largest_spin_moment_within_a_sphere_μB": 1.28}, "structure": {"cell": {"a": 14.997, "b": 4.091, "c": 7.177, "beta": 118.82}, "sites": [["Sc", "4i", 0.2525, 0, 0.2341], ["Ti", "2a", 0, 0, 0], ["Te", "4i", 0.1157, 0, 0.7817], ["Te", "4i", 0.3745, 0, 0.7077]], "relaxed_in": "r²SCAN+rVV10", "starting_structure": "a calculated one from the Alexandria database"}, "ground_state": {"method": "r²SCAN+rVV10", "program": "dft", "energy_above_hull_meV_per_atom": 0, "magnetic_order": "antiferromagnetic"}, "notes_on_the_results": {"notes": ["In the calculated order, spins are opposed in all of the Ti–Ti pairs at 4.09 Å. The real crystal's pattern can be another.", "It isn't an altermagnet, since a translation takes one spin's atoms to the other's, which makes the two spins' bands the same at every k-point. None of the orders that were searched is one.", "The remaining notes are on the crystal's structure and ground state.", "Calculated moments can open a gap as narrow as this crystal's in one that is really a metal, as r²SCAN's do in TaSe₂, though a real gap may also be wider."]}}